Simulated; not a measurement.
{"formula": "SiB6", "space_group": "Pm-3m", "property": "relaxed structure and ground state", "method": {"name": "r²SCAN", "program": "VASP 6.6.1", "in_general": "The crystal is relaxed with density functional theory in VASP, a plane-wave PAW code, using r²SCAN, a meta-GGA functional, with spin. DFT starts from a learned potential's guess (PET-MAD or PET-OMat) where that lies near the starting structure, and from the starting structure too where the guess goes far. A few collinear magnetic orders are tried wherever a moment survives, and the relaxation keeps the starting symmetry unless such an order lowers it. All this is at 0 K, for perfectly ordered crystals, without zero-point energy, spin–orbit coupling, a Hubbard U or long-range dispersion forces. VASP gives the energies, forces and stresses, and our own optimiser moves the atoms and the cell, with the stress corrected for the finite cutoff."}, "caution": "Some of these results are doubtful; see the notes after them.", "values": {"volume_Å3_per_atom": 10.05, "density_g_per_cm3": 2.19, "formation_energy_eV_per_atom": 0.509, "cohesive_energy_eV_per_atom": 5.44, "band_gap_eV": 0.09, "least_direct_gap_eV": 0.79, "magnetic_order": "none"}, "structure": {"cell": {"a": 4.128}, "sites": [["Si", "1a", 0, 0, 0], ["B", "6f", 0.2001, 0.5, 0.5]], "relaxed_in": "r²SCAN", "starting_structure": "a calculated one from the Materials Project", "before_relaxation": {"space_group": "Pm-3m", "cell": {"a": 4.134}, "sites": [["Si", "1a", 0, 0, 0], ["B", "6f", 0.2, 0.5, 0.5]]}}, "notes_on_the_results": {"notes": ["Relaxed SiB₆: space group Pm-3m, 7 atoms in the primitive cell, 10.05 Å³ per atom, 2.19 g/cm³", "Neighbours: Si has 24 B at 3.03 Å. B has 5 B (1 at 1.65 and 4 at 1.75 Å).", "Formation energy: 0.509 eV per atom, from Si (space group Fd-3m) and α-rhombohedral B (space group R-3m).", "Magnetism: no moments survive from a start with parallel spins.", "Band gap (r²SCAN): 0.09 eV, indirect, from X to M. The least direct gap is 0.79 eV, at X."], "on_the_method": {"caveats": ["This cubic structure comes from an early report, and calculations find it mechanically unstable. Real SiB₆ is a far larger, disordered orthorhombic crystal."]}}, "run_times": {"this_calculation": ["The learned potential PET-MAD, first guess at the structure, which DFT may not use (7 atoms): 17 s on 4 vCPUs (AMD EPYC).", "VASP, r²SCAN single point (7 atoms, 5×5×5 k-mesh, spin-polarised, light settings): 10 s on 4 vCPUs (Intel Xeon).", "The learned potential PET-OMat, finite-difference Hessian to precondition DFT's relaxation, 3 runs (7 atoms): 10 to 13 s each on 4 vCPUs (AMD EPYC), summing to 33 s.", "VASP, r²SCAN relaxation, 3 runs (7 atoms): from 19 s (7×7×7 k-mesh, 2 steps) to 23 s (128 k-points, 3 steps) on 4 vCPUs (Intel Xeon), summing to 63 s.", "VASP, r²SCAN single point with band energies (7 atoms, 7×7×7 k-mesh, bands at 109 k-points): 34 s on 4 vCPUs (Intel Xeon).", "Together these used 10 vCPU-minutes."]}}